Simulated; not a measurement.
{"formula": "Ca2PdAg", "space_group": "P4/mmm", "property": "orbital make-up of the electronic states", "method": {"name": "r²SCAN, with Löwdin's projections of the states", "program": "our DFT code", "known_error": "In our tests on 61 crystals, our DFT code and VASP agreed within 0.05 eV on a centre and 1 point on a share nine times in ten, but another choice of orbitals often changes a share by 10 to 60% of itself, and typically moves a centre by 0.1 eV, or by 0.3 for an early metal's d and 0.7 for a metal's p."}, "notes": ["Our DFT code projects the states on free atoms' orbitals, made orthogonal by Löwdin's method, and our own script averages over energy, so counts and shares are approximate.", "A shell's centre is the mean energy of the middle 80% of its filled states, over all its element's atoms, and its marks are the means around their 10% and 90% points. Its count includes its share of the bonds, so a formally empty shell has one too.", "Energies are from the Fermi level, and states are counted down to −12 eV. A shell may have gaps between its marks, so its centre is a mean and needn't be a level. Weight in a distant band can pull a mark far out, and the centre too.", "Densities of states are of both spins, and are converged to about 5%, except beside narrow peaks and in dips. Those at the Fermi level are averaged over about 0.1 eV, so beside a steep edge they take in its tail.", "The empty d shell of Ca is projected on for the shares, and not for the counts.", "The d shell of Ca is wide enough to take in part of the neighbours' states, so its weight at the Fermi level can be too high."], "caution": "Some of these results are doubtful; see the notes after them.", "structure": {"cell": {"a": 3.587, "c": 7.238}, "sites": [["Ca", "2g", 0, 0, 0.2345], ["Pd", "1c", 0.5, 0.5, 0], ["Ag", "1d", 0.5, 0.5, 0.5]], "relaxed_in": "r²SCAN", "starting_structure": "a calculated one from the Alexandria database"}, "values": {"filled_shells": {"Pd 4d": {"electrons_per_atom": 9.7, "centre_eV": -2.84, "lower_mark_eV": -3.4, "upper_mark_eV": -2.2}, "Ag 4d": {"electrons_per_atom": 9.9, "centre_eV": -5.12, "lower_mark_eV": -5.4, "upper_mark_eV": -4.8}}, "states_at_the_fermi_level_per_eV_per_atom": 0.41, "mean_states_per_eV_per_atom_in_ranges_from_the_fermi_level": {"−1.5 to 0 eV": 0.33, "−0.3 to 0 eV": 0.34, "0 to 0.3 eV": 0.53, "0 to 1.5 eV": 0.59}, "shares_at_the_fermi_level_percent": {"Ca 3d": 49, "Pd 4d": 4, "Ag 4d": 1, "the rest": 45}, "states_at_the_fermi_level_per_eV_per_atom_of_its_element": {"Ca 3d": 0.41, "Pd 4d": 0.07, "Ag 4d": 0.022}}, "ground_state": {"method": "r²SCAN", "program": "our DFT code", "energy_above_hull_meV_per_atom": 24, "magnetic_order": "none"}, "notes_on_the_results": {"notes": ["Within 1.5 eV of the Fermi level the density of states, per eV and atom and averaged over about 0.1 eV, is highest (0.70) at +0.50 eV. Within 1.5 eV of the Fermi level it is lowest (0.25) at −0.95 eV.", "The rest of the states lies in shells that aren't named, such as most elements' outer s, or in no orbital, as between the atoms. At the Fermi level it is so large that the named shells are a poor description. Most metals' empty p shells aren't projected on, so their neighbours' counts and shares take in part of that weight.", "The remaining notes are on the crystal's structure and ground state.", "The crystal lies 24 meV per atom above another structure of this formula, one from Alexandria in space group P2_1/m."]}, "run_times": {"this_property": ["Our DFT code, r²SCAN single point with density of states, 2 runs (4 atoms, 500 k-points, 2,916-point k-mesh for the density of states): 26 to 27 s each on 4 vCPUs (Intel Xeon).", "Of these, the runs added for the analysis of the shells (methods run: r²SCAN) used 1.7 vCPU-minutes.", "Of these, the runs added for the analysis of the Fermi level (methods run: r²SCAN) used 1.8 vCPU-minutes.", "A calculation may also rest on runs that weren't added for it."]}}